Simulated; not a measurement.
{"formula": "VAu", "space_group": "C2/m", "property": "magnetic moments under pressure", "method": {"name": "r²SCAN, from cells of slightly less and more volume with the shape and atoms relaxed, at 0 K", "program": "dft", "known_error": "In our tests of r²SCAN on three strongly magnetic metals, the net moment's fall with pressure was within 12% of the measured one in two of them, but three times too small in YFe₂, and in 29 crystals whose d ln m/d ln V was 1 or more, another meta-GGA found no magnetic order in half, and typically differed by a factor of two in the rest."}, "notes": ["r²SCAN can give V, Cr or Mn moments that are too large, or that the real metal lacks, and may then make it far too soft. In one test, on ten metals in which a third or more of the atoms were of those elements and had at least 1 μB, three bulk moduli were 24 to 43% below the measured ones, and the rest within 18%.", "The values leave out spin–orbit coupling.", "The remaining notes are on the crystal's structure and ground state.", "r²SCAN can give a metal moments that are too large, or that the real one lacks, and can choose the wrong order."], "structure": {"cell": {"a": 3.969, "b": 3.977, "c": 8.051, "beta": 92.6}, "sites": [["V", "4i", 0.2057, 0, 0.1154], ["Au", "4i", 0.2649, 0, 0.6421]], "relaxed_in": "r²SCAN", "starting_structure": "a calculated one from the Alexandria database"}, "values": {"log_moment_slope_with_log_volume": 3.75, "hydrostatic_bulk_modulus_GPa": 132}, "ground_state": {"method": "r²SCAN", "program": "dft", "energy_above_hull_meV_per_atom": 107, "magnetic_order": "antiferromagnetic"}, "notes_on_the_results": {"notes": ["With 2% less and more volume (steps of 0.02 in ln V), and the shape and atoms relaxed, in the same magnetic order, the pressure changes by +2.81 and −2.48 GPa, which is a bulk modulus of 132 GPa. Each 1% of volume changes a by 0.31%, b by 0.45% and c by 0.24%, and the angles too.", "The integral of the spin density's size, which is 0.82 μB per atom, changes by −7.69% when squeezed and by +7.33% when stretched, so d ln m/d ln V is 3.75.", "The remaining notes are on the crystal's structure and ground state.", "The crystal's relaxation began in space group P2_1/m with 4 atoms in the primitive cell, and didn't keep that symmetry.", "Another structure of this formula, one built by analogy with a form of TaAu, in space group P4/mmm, lies 71 meV per atom below the crystal."]}, "run_times": {"this_property": ["r²SCAN relaxation in a fixed cell, 11 runs (8 atoms, 672 k-points, spin-polarised): from 15 s (1 step) to 84 s (4 steps) on 16 vCPUs, summing to 9.6 min."]}}